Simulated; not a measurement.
{"formula": "CaSc2MoO6", "space_group": "P1", "property": "altermagnetism and spin splitting", "method": {"name": "r²SCAN+U (U = 2.7 eV on Mo)", "program": "dft", "known_error": "Its classing of a given order agreed with a second analysis for all 137 antiferromagnets in our tests, so it is as sure as the calculated order and structure."}, "notes": ["In the calculated order, spins are opposed in half of the Mo–Mo pairs at 5.41 Å and in all at 5.45 Å. The real crystal's pattern can be another.", "The remaining notes are on the crystal's structure and ground state.", "The gap in r²SCAN+U may be too narrow, but a U on Mo or W can also open a gap in a crystal that is really a metal.", "r²SCAN+U can choose the wrong magnetic order, or give one to a crystal that really has none."], "values": {"is_altermagnet": false, "largest_spin_moment_within_a_sphere_μB": 1.1}, "structure": {"cell": {"a": 5.402, "b": 5.411, "c": 5.706, "alpha": 90.46, "beta": 117.46, "gamma": 119.41}, "sites": [["Ca", "1a", 0, 0, 0], ["Sc", "1a", 0.5546, 0.2761, 0.827], ["Sc", "1a", 0.5669, 0.7886, 0.3512], ["Mo", "1a", 0.9635, 0.4772, 0.444], ["O", "1a", 0.0735, 0.4322, 0.1578], ["O", "1a", 0.0816, 0.2066, 0.6329], ["O", "1a", 0.4554, 0.8895, 0.6401], ["O", "1a", 0.5085, 0.0829, 0.1515], ["O", "1a", 0.7372, 0.6491, 0.1602], ["O", "1a", 0.7655, 0.5666, 0.6336]], "relaxed_in": "r²SCAN+U (U = 2.7 eV on Mo)", "starting_structure": "a calculated one from the Alexandria database"}, "ground_state": {"method": "r²SCAN+U", "program": "dft", "energy_above_hull_meV_per_atom": 74, "magnetic_order": "antiferromagnetic"}, "notes_on_the_results": {"notes": ["It isn't an altermagnet, since a translation takes one spin's atoms to the other's, which makes the two spins' bands the same at every k-point. None of the orders that were searched is one."]}}